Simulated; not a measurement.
{"property": "core-level binding energies and their shifts (XPS)", "surface": "bare cubic TaN(100), distorted", "species": "OH (hydroxyl radical), adsorbed whole. Its O is bonded to 1 Ta of the surface.", "structure_from": "r²SCAN+rVV10 in our DFT code relaxed it, after a search with a learned potential. It's the lowest structure found in which the adsorbate stays whole, and its reactions, which may lead lower, weren't searched for. In that functional it lies at -4.63 eV from the clean slab and the free adsorbate.", "series": ["Core levels after adsorption of OHx on bare cubic TaN(100), distorted, changing the number of H", "Core levels after adsorption of the radicals CH3, NH2, OH and F on bare cubic TaN(100), distorted, changing the element", "Core levels after adsorption of OH on the bare (100) faces of cubic nitrides and carbides, changing the compound"], "slab": "The slab was cut from the bulk crystal, with 3 atomic layers. The lowest is held at the bulk's places. The best arrangements from annealing with the learned potential PET-MAD-S were at most 0.01 eV lower in DFT. Here its cell has 48 Ta, 48 N, O and H in all, on 1.54 nm², which makes 0.65 of the added species per nm². Real cubic TaN has vacancies. This perfect, thin slab distorts, which lifts one top N in four and lowers the energy by about 0.17 eV for each top Ta. That pattern is this cell's, not a measured one, and an adsorbate can change it. The clean face is metastable, as a rearranged form of a slab of 64 atoms lies about 0.9 eV lower in r²SCAN+rVV10.", "definition": "A binding energy is the energy that takes one electron out of that atom's core shell, with the other electrons relaxed and the nuclei held, as in the main line of an X-ray photoelectron spectrum (XPS). It counts from the Fermi level. For a shift from a gas, the clean face's work function is added. A shift is this line less the other, so that a positive one is a higher binding energy. Its initial-state part is the change in the depth of the shell's Kohn–Sham level without a hole, and its final-state part is the rest, which is negative where the hole is better screened. Satellites, multiplets and vibrations are left out.", "method": "Plane-wave PAW DFT in VASP 6.6.1, in r²SCAN, RPBE and PBEsol, all on that one structure, with a cutoff of 450 eV, real-space projectors, Gaussian smearing of 0.15 eV, a Γ-centred 3×3 mesh, and the Coulomb kernel cut off across the vacuum. The PAW files are Ta_pv, N_GW, O and H. Each energy is the difference of two self-consistent total energies, with and without the hole (ΔSCF). The hole is spherical and has no spin, and the rest of the core is frozen. The runs have no spin. The electron goes to the Fermi level. Our own classical correction, for a charge and its mirror image with the calculated dipole, takes out the repulsion of the hole's periodic images. Charges are Bader's, from critic2, and count the hole's own. They're only a rough guide to a shift, since a hole makes its atom's basin swell, and the border between two atoms of one element moves easily. So a species' gain of Bader electrons overstates what the hole draws from the slab, most of all where its atom is bonded to the surface. A bond here is a distance within about 0.4 Å of the sum of two covalent radii.", "scale": "The calculation gives only differences, so each functional is made to match one measured line of each element, which no shift depends on: O 1s at 539.9 eV in H2O gas (as given by Ozaki et al., 2016); Ta 4f7/2 at 21.6 eV from the Fermi level in tantalum (as given by the X-Ray Data Booklet); N 1s at 405.52 eV in NH3 gas (as given by Jana and Herbert, 2023).", "known_errors": "Our lab check was on faces of metals, clean and with atoms or small molecules. r²SCAN missed 19 measured shifts of the substrate's own top atoms by 0.07 eV on average, or 20% of their mean size (RPBE by 0.06 eV and PBEsol by 0.06 eV), and by 0.1 at most, and had the right sign in 15 of the 15 of 0.2 eV or more. It missed 34 binding energies by 0.20 eV on average, or 0.05% (RPBE by 0.26 eV and PBEsol by 0.27 eV), and by 0.7 at most. In a change of those from one species or surface to another it missed by 0.29 eV, or 23% of the changes' mean size. That met our own marks. It had no case like this one, with such a species on this sort of substrate, so these values' errors may be larger. The scale of Ta is set in a metallic crystal, and carries over to other materials less well. On such scales r²SCAN's binding energies of gases were off from measurements by -0.1 to +0.1 eV for Sn, -1.2 to -0.3 eV for Ti, -1.1 to -0.3 eV for Cr, +0.3 to +0.4 eV for Fe and +0.2 to +0.9 eV for Co (at most 0.3%), and no other element was tested. A distance between such a line and another element's has that error too, and shifts between like compounds should be surer. On the molecules by which we chose the PAW files, r²SCAN's shifts differed on average from those of all-electron PySCF, whose whole core relaxes, by 0.03 eV for O (2%; 8 molecules; 0.05 eV in the final-state part alone), 0.19 eV for Ta (6%; 3 molecules; 0.07 eV in the final-state part alone) and 0.04 eV for N (1%; 8 molecules; 0.02 eV in the final-state part alone). In tests on Al, Cu or Ru, a line moved by 0.02 eV on average and 0.07 at most with the holes twice as far apart, at the same coverage (6 holes, in PBEsol); by 0.01 eV on average and 0.02 at most with a finer k-mesh (6 holes, in PBEsol); by 0.04 eV on average and 0.14 at most with a cutoff of 600 eV and exact projectors (6 holes, in r²SCAN). At the top of a tall species the holes' distance moved one by 0.11 eV. No thicker slab of a metal was tested. No shift of a surface species from a free molecule was checked against measurements, and such a one also has the error of the face's vacuum level. The lines are for this coverage, and include the field of the species in the other cells. In three PBEsol tests outside metals, a quarter of the coverage moved a line by 0.14 to 0.37 eV, or 14 to 27% of the species' change to the vacuum level. A line also depends on its structure: bonds 0.02 Å shorter moved one molecule's Hf 4f by 0.22 eV.", "substrate": {"about": "Its own lines are of a hole in a supercell of 128 atoms of the bulk crystal, at the slab's calculated lattice. The scales' crystals have lattices of their own, so even a pure metal's line can differ a little from the one that sets its scale.", "doubt": "Ta's levels in the clean slab's middle lie 0.8 eV higher than the bulk's, from the Fermi level in r²SCAN. So the slab is probably too thin, or too distorted, and its lines and shifts may be off by as much.", "binding_energy_eV": {"Ta 4f7/2": {"r²SCAN": 24.02, "RPBE": 23.92, "PBEsol": 23.89}, "N 1s": {"r²SCAN": 398.42, "RPBE": 398.45, "PBEsol": 398.64}}, "clean_face's_work_function_eV": {"r²SCAN": 3.28, "RPBE": 3.18, "PBEsol": 3.49}, "work_function_with_the_species_in_r²SCAN_eV": 3.33}, "lines": [{"line": "O 1s", "atom": "O1", "which_is": "O in OH, bonded to H, and to Ta of the surface", "atoms_like_it_with_itself": 1, "bond_lengths_ang": {"H": [0.96], "surface Ta": [1.94]}, "height_over_the_clean_face's_outermost_heavy_atom_ang": 1.5, "binding_energy_eV": {"r²SCAN": 531.43, "RPBE": 531.36, "PBEsol": 531.39}, "shifts": [{"from": "free H2O's O bonded to 2 H", "eV": {"r²SCAN": -5.19, "RPBE": -5.36, "PBEsol": -5.02}, "initial-state_part_in_r²SCAN_eV": -0.74, "final-state_part_in_r²SCAN_eV": -4.45}], "in_r²SCAN": {"bader_charge_without_and_with_the_hole_e": [-1.22, -0.79], "species'_gain_of_bader_electrons_with_the_hole": 0.44, "correction_for_the_hole's_images_already_included_eV": -0.01}}, {"line": "Ta 4f7/2", "atom": "Ta2", "which_is": "surface Ta bonded to 5 N, and to O of the species", "atoms_like_it_with_itself": 1, "bond_lengths_ang": {"N": [2.19, 2.22, 2.22, 2.34, 2.36], "species O": [1.94]}, "height_over_the_clean_face's_outermost_heavy_atom_ang": -0.4, "binding_energy_eV": {"r²SCAN": 24.31, "RPBE": 24.1, "PBEsol": 24.05}, "shifts": [{"from": "the substrate's own line", "eV": {"r²SCAN": 0.29, "RPBE": 0.19, "PBEsol": 0.16}, "initial-state_part_in_r²SCAN_eV": 0.04, "final-state_part_in_r²SCAN_eV": 0.25}], "in_r²SCAN": {"bader_charge_without_and_with_the_hole_e": [2.15, 1.67], "correction_for_the_hole's_images_already_included_eV": 0.0}}], "agreement_of_the_functionals": {"shifts_whose_sign_they_agree_on": 2, "shifts_whose_sign_they_disagree_on": 0, "their_mean_span": "0.23 eV, or 8% of the shifts' mean size"}, "clean_face's_top_atoms'_binding_energies_in_r²SCAN_eV": ["Ta bonded to 5 N, 0.7 Å deep: 23.85"], "structure": {"about": "In Å, with z along the outward normal. The atoms with lines are numbered, and the rest of the species and the slab's nearest atoms follow.", "cell_ang": [[12.409, 0.0, 0.0], [0.0, 12.409, 0.0], [0.0, 0.0, 18.0]], "atoms": ["O1 0.00 0.00 0.00", "Ta2 -0.19 0.08 -1.93", "H -0.55 0.53 0.59", "N -1.76 1.58 -1.63", "N -1.65 -1.59 -1.94", "N 1.47 1.55 -2.11", "N 1.45 -1.57 -2.08", "N -0.12 -0.16 -4.27", "Ta -0.21 2.97 -2.19", "Ta -3.10 0.01 -2.20", "Ta -1.54 1.51 -4.11", "Ta 1.30 1.53 -4.31", "Ta -1.82 -1.55 -4.23", "Ta 3.11 -0.13 -2.18", "Ta -0.24 -3.25 -2.18", "Ta 1.56 -1.53 -4.30"]}, "run_times": ["the ground state of a slab in VASP, in PBEsol and then RPBE and then r²SCAN (98 atoms): 1,878 s on 16 vCPUs (AMD EPYC).", "a core hole of a slab in VASP, in PBEsol and then RPBE and then r²SCAN, 2 runs (98 atoms): 2,985 to 3,094 s each on 16 vCPUs (AMD EPYC)."]}